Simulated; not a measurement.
{"formula": "Y3Mg2RuIr2Zn", "space_group": "Amm2", "property": "Mössbauer parameters", "of": {"nucleus": "193Ir"}, "method": {"name": "r²SCAN", "program": "dft", "known_error": "These runs use's own PAW data, which differ from the ground state's."}, "notes": ["Spin–orbit coupling is left out, which can move the gradients at and beside Ir. In our tests it moved some heavy elements' by next to nothing, and Bi's in Bi₂Se₃ by over half."], "values": {"sites": {"Ir": {"isomer_shift_mm_per_s": 2.23, "quadrupole_splitting_mm_per_s": 2.3, "Vzz_1e21_V_per_m2": 14.0, "asymmetry": 0.63, "Vzz_axis": "along a"}}}, "structure": {"cell": {"a": 4.01, "b": 12.437, "c": 7.157}, "sites": [["Y", "2a", 0, 0, 0], ["Y", "4d", 0, 0.2017, 0.3691], ["Mg", "4e", 0.5, 0.1211, 0.6977], ["Ru", "2a", 0, 0, 0.5606], ["Ir", "4e", 0.5, 0.1657, 0.0756], ["Zn", "2b", 0.5, 0, 0.3336]], "relaxed_in": "r²SCAN", "starting_structure": "a calculated one from the Open Quantum Materials Database"}, "ground_state": {"method": "r²SCAN", "program": "dft", "energy_above_hull_meV_per_atom": 39, "magnetic_order": "none"}, "notes_on_the_results": {"notes": ["The parameters are for atoms at rest. Velocities are for the γ ray of 73 keV. The splitting has the sign of eQVzz, for the ground level's tabulated quadrupole moment Q of +751 mb (Stone, IAEA, INDC(NDS)-0833, 2021).", "By Löwdin's projections in the DFT code, Ir's d orbitals hold 8.41 electrons, and dxy + dx²−y² − (dxz + dyz)/2 − dz² is +0.04, with z along the axis of Vzz. These counts move charge from anions to cations, so they compare only between sites with like neighbours, and to about 0.03 electron. A positive imbalance makes Vzz more positive, but uneven p orbitals, which aren't counted, often outweigh it.", "The isomer shift is against Ir metal, from the density at the nucleus by a straight line that is fitted to the measured shifts of 7 sites. So few sites make the known error itself unsure, and five of them are complex ions, which we calculated in salts of our own choice."]}, "run_times": {"this_property": ["r²SCAN single point with electric field gradients (9 atoms, 2,448 k-points): 4.4 min on 4 vCPUs (Intel Xeon).", "r²SCAN single point with electric field gradients on a coarser k-mesh as a check (9 atoms, 1,080 k-points): 54 s on 4 vCPUs (Intel Xeon).", "r²SCAN single point (9 atoms, 528 k-points): 51 s on 4 vCPUs (AMD EPYC).", "Together these used 25 vCPU-minutes."]}}